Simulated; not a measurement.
{"formula": "La3Rh8Pt", "space_group": "R-3m", "property": "plasma frequency and Fermi velocity", "method": {"name": "r²SCAN", "program": "The DFT code and BoltzTraP2 26.3.1", "known_error": "In our tests on 28 metals, its plasma frequencies missed the measured ones by 13% in the median and were mostly too high, most of all in the magnets Fe and FeSn, at 1.7 and 2.6 times the measured."}, "notes": ["BoltzTraP2 interpolated the bands from 1794 irreducible k-points. The sums over the Fermi surface are at 300 K, without spin–orbit coupling. The plasma frequency is Drude's, unscreened. All electrons are taken to have one mean free path λ, which isn't calculated. Correlations that make electrons heavier are left out."], "values": {"plasma_frequency_eV": 3.61, "rms_fermi_velocity_1e5_m_per_s": 3.26, "resistivity_times_mean_free_path_1e-16_ohm_m2": 13.1, "lowest_plasma_frequency_eV": 2.97, "highest_plasma_frequency_eV": 3.9, "resistivity_times_mean_free_path_along_best_axis_1e-16_ohm_m2": 11.6, "resistivity_times_mean_free_path_along_worst_axis_1e-16_ohm_m2": 17.9}, "structure": {"cell": {"a": 5.336, "c": 26.588}, "sites": [["La", "3a", 0, 0, 0], ["La", "6c", 0, 0, 0.1371], ["Rh", "6c", 0, 0, 0.3322], ["Rh", "18h", 0.1667, 0.8333, 0.2527], ["Pt", "3b", 0, 0, 0.5]], "relaxed_in": "r²SCAN", "starting_structure": "a calculated one from the Open Quantum Materials Database"}, "ground_state": {"method": "r²SCAN", "program": "dft", "energy_above_hull_meV_per_atom": 0, "magnetic_order": "none"}, "notes_on_the_results": {"notes": ["The plasma frequency is 3.90 eV in the ab plane and 2.97 along c, with a root mean square of 3.61. On their own k-mesh, these sums have 0.85 states per eV and atom at the Fermi level.", "The resistivity times λ is 11.6 × 10⁻¹⁶ Ω m² in the ab plane and 17.9 along c, with a harmonic mean of 13.1."]}, "run_times": {"this_property": ["r²SCAN single point with band energies (12 atoms, 242 k-points, bands at 48 k-points): 22 s on 4 vCPUs (AMD EPYC).", "r²SCAN single point with band energies, 9 runs (12 atoms, 242 k-points): from 10 s (bands at 98 k-points) to 63 s (bands at 897 k-points) on 16 vCPUs (AMD EPYC), summing to 5.5 min.", "BoltzTraP2, band interpolation and Boltzmann transport, 5 runs (12 atoms, 8 bands): from 4 s (48 irreducible k-points) to 29 s (1,794 irreducible k-points) on 4 vCPUs (AMD EPYC), summing to 48 s.", "Together these used 92 vCPU-minutes."]}}